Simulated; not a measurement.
{"series": "H adatoms on faces of Ir", "what_changes": "the face", "about": "These values are gathered from the members' own records, and the series may have further members that aren't given here. A pair of members is compared in the methods that have both. The methods disagree on it if two put it in opposite orders, each by more than any stated margin, and it's otherwise too close to tell if one is within that margin. Signs are counted likewise. A percentage is null where the mean size is within the margin. Agreement between methods doesn't show that they're right.", "quantities": [{"quantity": "barrier for hopping, in the easiest direction, in eV", "methods_and_checks": ["Plane-wave PAW in the DFT code. Sites and paths were searched on a learned potential that was corrected to each member's first method, and were converged in every semilocal one, while any hybrid's values are single points. A barrier for hopping is the highest saddle on the lowest route that was found from the adatom's lowest site to a copy of it, less that site's energy. On flat faces, mostly of metals, r²SCAN+rVV10's barriers have a median error of 26% against 87 measurements, which misses our mark of 20%."], "members": [{"member": "Ir(100)", "r²SCAN+rVV10": 0.123, "PBEsol": 0.137, "RPBE": 0.1}, {"member": "Ir(110)", "note": "Its own record lists a doubt.", "PBEsol": 0.153, "r²SCAN+rVV10": 0.127, "RPBE": 0.122}, {"member": "Ir(111)", "note": "Its own record lists a doubt.", "r²SCAN+rVV10": 0.175, "PBEsol": 0.069, "RPBE": 0.162}], "agreement": {"margin": 0.02, "all methods": {"on_each_member's_sign": {"agree": 3, "disagree": 0}, "on_each_pair's_order": {"agree": 0, "disagree": 2, "too_close_to_tell": 1}}, "PBEsol against r²SCAN+rVV10": {"on_each_member's_sign": {"agree": 3, "disagree": 0}, "on_each_pair's_order": {"agree": 0, "disagree": 2, "too_close_to_tell": 1}, "mean_difference": -0.022, "mean_absolute_difference_as_percent_of_the_mean_size": 34.4, "mean_absolute_difference_in_changes_between_members_as_percent_of_their_mean_size": 253.8}, "RPBE against r²SCAN+rVV10": {"on_each_member's_sign": {"agree": 3, "disagree": 0}, "on_each_pair's_order": {"agree": 2, "disagree": 0, "too_close_to_tell": 1}, "mean_difference": -0.0137, "mean_absolute_difference_as_percent_of_the_mean_size": 9.6, "mean_absolute_difference_in_changes_between_members_as_percent_of_their_mean_size": 34.6}}}, {"quantity": "adsorption energy, in eV", "methods_and_checks": ["Plane-wave PAW in the DFT code. Sites and paths were searched on a learned potential that was corrected to each member's first method, and were converged in every semilocal one, while any hybrid's values are single points. An adsorption energy is from the clean slab and the free atom, and is negative where the atom binds. Against 26 measured adsorption energies of metal atoms, nearly all on metals, r²SCAN+rVV10's median error is 26% (0.53 eV; always guessing the measured median gives 15%), and it binds too strongly in 21. That misses our mark of 10%."], "members": [{"member": "Ir(100)", "r²SCAN+rVV10": -3.122, "PBEsol": -3.148, "RPBE": -2.803}, {"member": "Ir(110)", "note": "Its own record lists a doubt.", "PBEsol": -3.004, "r²SCAN+rVV10": -2.931, "RPBE": -2.676}, {"member": "Ir(111)", "note": "Its own record lists a doubt.", "r²SCAN+rVV10": -2.837, "PBEsol": -2.875, "RPBE": -2.573}], "agreement": {"margin": 0.02, "all methods": {"on_each_member's_sign": {"agree": 3, "disagree": 0}, "on_each_pair's_order": {"agree": 3, "disagree": 0}}, "PBEsol against r²SCAN+rVV10": {"on_each_member's_sign": {"agree": 3, "disagree": 0}, "on_each_pair's_order": {"agree": 3, "disagree": 0}, "mean_difference": -0.0457, "mean_absolute_difference_as_percent_of_the_mean_size": 1.5, "mean_absolute_difference_in_changes_between_members_as_percent_of_their_mean_size": 16.5}, "RPBE against r²SCAN+rVV10": {"on_each_member's_sign": {"agree": 3, "disagree": 0}, "on_each_pair's_order": {"agree": 3, "disagree": 0}, "mean_difference": 0.279, "mean_absolute_difference_as_percent_of_the_mean_size": 9.4, "mean_absolute_difference_in_changes_between_members_as_percent_of_their_mean_size": 22.5}}}]}